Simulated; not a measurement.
{"formula": "Na2In2GeSe6", "space_group": "Cc", "property": "band gap", "method": {"name": "HSE06, without phonons or spin–orbit coupling, but for the values that name the coupling", "program": "dft", "known_error": "In our tests on 150 semiconductors to which it gave 1 to 4 eV, HSE06 missed the measured gap by 0.3 eV on average, and was up to about 1 eV too narrow in ionic ones."}, "notes": ["In our tests on 16 gaps under 4 eV, HSE06 with the coupling was 0.2 eV narrower than measured on average, and it can be 1 eV narrower in an ionic crystal.", "Coordinates of k are in the reciprocal axes of the conventional cell."], "values": {"band_gap_eV": 2.39, "gap_type": "direct", "valence_top_at": "Γ", "conduction_bottom_at": "Γ", "least_direct_gap_eV": 2.39, "band_gap_with_spin_orbit_eV": 2.33}, "measured": ["The measured optical gap is 2.47 eV, at an unstated temperature, taken here to be of the form with space group Cc (quoted by Zhou et al., Inorganic Chemistry Frontiers, 2022).", "A measured optical gap includes the effect of vibrations, which usually narrow it, by as much as 1 eV in the widest gaps. The exciton's binding lowers it too, and only some calculations include that. It can lie above a calculated one where the gap is indirect or forbidden, or where it is read from a Tauc plot, which depends on the kind of transition that is assumed.", "Measured: band gap 2.47 eV (monoclinic)."], "structure": {"cell": {"a": 12.725, "b": 8.096, "c": 12.822, "beta": 108.9}, "sites": [["Na", "4a", 0, 0.0763, 0], ["Na", "4a", 0.2184, 0.3052, 0.67], ["In", "4a", 0.0364, 0.4209, 0.3135], ["In", "4a", 0.3513, 0.0644, 0.0087], ["Ge", "4a", 0.2903, 0.226, 0.2551], ["Se", "4a", 0.0185, 0.2758, 0.4854], ["Se", "4a", 0.2103, 0.0038, 0.8112], ["Se", "4a", 0.213, 0.2578, 0.0636], ["Se", "4a", 0.25, 0.4603, 0.3461], ["Se", "4a", 0.4143, 0.2005, 0.6268], ["Se", "4a", 0.4847, 0.235, 0.2999]], "relaxed_in": "r²SCAN+rVV10", "starting_structure": "a measured one from the Crystallography Open Database"}, "ground_state": {"method": "r²SCAN+rVV10", "program": "dft", "energy_above_hull_meV_per_atom": 0, "band_gap_eV": 1.82, "magnetic_order": "none"}, "notes_on_the_results": {"notes": ["The valence bands are as high at a point near k = (0, 0.17, 0), to within 0.01 eV.", "The gap with spin–orbit coupling is HSE06's, less the 0.06 eV that the coupling takes from the gap in r²SCAN on this structure."]}, "run_times": {"this_property": ["HSE06 single point with band energies (22 atoms, 18 k-points, bands at 5 k-points): 90 s on 32 vCPUs (AMD EPYC).", "r²SCAN single point (22 atoms, 18 k-points): 24 s on 4 vCPUs (AMD EPYC).", "r²SCAN single point (22 atoms, 64 k-points): 25 s on 16 vCPUs (AMD EPYC).", "r²SCAN single point with band energies, 2 runs (22 atoms, 18 k-points): 25 s (bands at 50 k-points) and 25 s (bands at 14 k-points) on 16 vCPUs (AMD EPYC).", "r²SCAN+SOC single point with band energies (22 atoms, 18 k-points, with a search for the band edges over many further k-points): 2.1 min on 16 vCPUs (AMD EPYC).", "Together these used 1.7 vCPU-hours.", "Of these, the runs added for a study of the band edges with spin–orbit coupling (methods run: r²SCAN, r²SCAN+SOC) used 55 vCPU-minutes.", "A calculation may also rest on runs that weren't added for it."]}}